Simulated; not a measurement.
{"formula": "Ca3Fe2(SeO3)6", "space_group": "R-3c", "property": "effective masses", "method": {"name": "r²SCAN+U without spin–orbit coupling or phonons, as the bare bands' conductivity masses, averaged over each edge's carriers at 300 K", "program": "The DFT code and BoltzTraP2 26.3.1"}, "notes": ["A carrier's mass is the harmonic mean over directions.", "The distance to the next band is the least at one k-point, among the states within 0.1 eV of the edge.", "A density-of-states mass is that of one band with both spins which would hold as many carriers.", "The moments are held in their order, which a real crystal may have lost at 300 K. Another order, even of nearly the same energy, can halve or double a heavy mass.", "Values are capped at 50 mₑ. A heavier mass is only rough, and the interpolation's noise can make it far too light.", "These masses can depend strongly on the U, and with the same U two codes differed by a quarter in one of our tests. Real carriers in such a crystal may hop as small polarons, which are left out.", "Coordinates of k are in the reciprocal axes of the conventional cell.", "The remaining notes are on the crystal's structure and ground state.", "In our tests on oxides, the gap in r²SCAN with a U missed measured ones by 0.5 eV on average, and was about as often too wide as too narrow.", "r²SCAN+U can choose the wrong magnetic order, or give one to a crystal that really has none."], "caution": "Some of these results are doubtful; see the notes after them.", "structure": {"cell": {"a": 8.537, "c": 39.223}, "sites": [["Ca", "18e", 0.4104, 0, 0.25], ["Fe", "6a", 0, 0, 0.25], ["Fe", "6b", 0, 0, 0], ["Se", "36f", 0.0106, 0.2967, 0.803], ["O", "36f", 0.0612, 0.2295, 0.3913], ["O", "36f", 0.0624, 0.2102, 0.0313], ["O", "36f", 0.0968, 0.221, 0.2192]], "relaxed_in": "r²SCAN+U (U = 2.5 eV on Fe)", "starting_structure": "a calculated one from the Materials Project"}, "values": {"electron_mass_mₑ": "over 50", "electron_masses_by_direction_mₑ": {"in the ab plane": "over 50", "along c": "over 50"}, "electron_density_of_states_mass_mₑ": 25, "effective_density_of_conduction_states_at_300_K_per_cm3": 3.1e+21, "conduction_bottom_at": "near k = (0.44, 0, 1.11)", "distance_to_the_next_conduction_band_of_its_spin_eV": 0.0, "distance_to_the_conduction_bottom_of_the_other_spin_eV": 0.16, "hole_mass_mₑ": 15, "hole_masses_by_direction_mₑ": {"in the ab plane": 17, "along c": 11}, "hole_density_of_states_mass_mₑ": 14, "effective_density_of_valence_states_at_300_K_per_cm3": 1.3e+21, "valence_top_at": "zone-boundary point k = (0, 0.5, 1)", "distance_to_the_next_valence_band_of_its_spin_eV": 0.0, "distance_to_the_valence_top_of_the_other_spin_eV": 0.01}, "ground_state": {"method": "r²SCAN+U", "program": "dft", "energy_above_hull_meV_per_atom": 0, "magnetic_order": "ferrimagnetic"}, "notes_on_the_results": {"notes": ["Electrons, whose edge lies at a point near k = (0.44, 0, 1.11): 810 mₑ in the ab plane and 180 along c, with a harmonic mean of 370. Their density-of-states mass, that of one band with both spins which would hold as many carriers as all their valleys do, is 25.0 mₑ. At the edge's own wavevector, the next band of its spin lies 0.01 eV higher. Among the states within 0.1 eV of the edge, that vertical distance falls to zero. The other spin's edge lies about 0.16 eV higher.", "HSE06 puts the conduction bottom at Γ, so the electrons' masses may differ from these.", "HSE06 puts the valence top at Γ, so the holes' masses may differ from these.", "The remaining notes are on the crystal's structure and ground state.", "Its opposed Fe moments are equal, as in an antiferromagnet, and it counts as ferrimagnetic only because no symmetry relates their sites."], "on_the_method": {"known_error": "We have no test on magnets or on bands as narrow as its electrons' and holes', whose masses depend strongly on the functional and the U, and whose real carriers often hop as small polarons."}}, "run_times": {"this_property": ["r²SCAN+U single point with band energies, 9 runs (58 atoms, 64 k-points, spin-polarised): from 36 s (bands at 1 k-point) to 6.8 min (bands at 160 k-points) on 16 vCPUs (AMD EPYC), summing to 31 min.", "BoltzTraP2, band interpolation and Boltzmann transport (58 atoms, 31 bands, 164 irreducible k-points): 12 s on 4 vCPUs (Intel Xeon).", "Together these used 8.3 vCPU-hours."]}}